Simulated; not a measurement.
{"formula": "NiPt", "space_group": "P4/mmm", "property": "Raman spectrum", "method": {"name": "harmonic modes at Γ, from force constants by displacements in r²SCAN", "program": "The DFT code, with our own scripts for the modes and their symmetries", "known_error": "In our tests on 8 metals, half of 23 measured Raman lines were met within 2.1%, but three were 13 to 15% off."}, "notes": ["Scattering by magnons is left out.", "The k-points can move a metal's low modes far: in our tests a denser mesh raised one by half in one metal, and made a large imaginary one real in another.", "The values leave out spin–orbit coupling.", "The remaining notes are on the crystal's structure and ground state.", "r²SCAN can give a metal moments that are too large, or that the real one lacks, and can choose the wrong order."], "caution": "The crystal's structure or ground state is in some doubt; see the notes after the results.", "structure": {"cell": {"a": 2.71, "c": 3.572}, "sites": [["Ni", "1a", 0, 0, 0], ["Pt", "1d", 0.5, 0.5, 0.5]], "relaxed_in": "r²SCAN", "starting_structure": "a calculated one from the Materials Project"}, "values": {"lines_allowed_by_symmetry": 0, "strongest_line_cm-1": null, "strongest_line_percent_of_area": null, "strongest_line_efficiency_1e-9_per_cm_per_sr": 0, "total_efficiency_1e-9_per_cm_per_sr": 0, "lines": [], "optical_modes_by_where_symmetry_allows_them": {"infrared": "A2u + Eu"}}, "ground_state": {"method": "r²SCAN", "program": "dft", "energy_above_hull_meV_per_atom": 0, "magnetic_order": "ferromagnetic"}, "notes_on_the_results": {"notes": ["There is no first-order Raman line. Weaker scattering by pairs of phonons isn't calculated.", "Its harmonic spectrum, by frozen waves, has a mode of 300i cm⁻¹ at X, so the crystal may distort at 0 K, and all of this is for the undistorted structure. r²SCAN can invent an imaginary mode in a magnetic metal: in our test it gave a stable ferromagnet (hcp Co) a large one, in two programs. In those waves only one wavevector has an imaginary mode, as in that test, so it may well be invented, and the same error may be in the other modes.", "The remaining notes are on the crystal's structure and ground state.", "Learned potentials relaxed some other structures of this formula and put them higher, and DFT didn't calculate them, so one may still be lower."]}, "run_times": {"this_property": ["r²SCAN finite-difference Γ-point phonons with their ground state (2 atoms, 7,514 k-points, spin-polarised): 50 s on 16 vCPUs (AMD EPYC)."]}}